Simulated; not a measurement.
{"formula": "V4WRh", "space_group": "C2/m", "property": "Bader charges", "method": {"name": "r²SCAN, with Bader's analysis of the density", "program": "our DFT code", "known_error": "In our tests on over 100 crystals, our DFT code's and VASP's mean charges of an element differed by 0.01 e in the median, and by about 0.3 e at most, in perchlorates, where our DFT code's match a calculation with all the electrons."}, "notes": ["A Bader charge is not an oxidation state: in a salt it's usually smaller, and in an alloy it also counts how the atoms share the space.", "Our own script averages the atoms' charges, and gives any maximum of the density on a bond between two like atoms of a non-metal or metalloid to those atoms.", "Electrons between the atoms, as in an electride, count as an atom's unless the density has a maximum there.", "The values leave out spin–orbit coupling."], "structure": {"cell": {"a": 9.543, "b": 3.013, "c": 6.002, "beta": 108.38}, "sites": [["V", "4i", 0.3284, 0, 0.6658], ["V", "4i", 0.3318, 0, 0.1641], ["W", "2a", 0, 0, 0], ["Rh", "2c", 0, 0, 0.5]], "relaxed_in": "r²SCAN", "starting_structure": "a calculated one from the Alexandria database"}, "values": {"mean_charges_e": {"V": 0.55, "W": -0.8, "Rh": -1.39}, "mean_basin_volumes_Å3": {"V": 11.2, "W": 18.5, "Rh": 18.7}}, "ground_state": {"method": "r²SCAN", "program": "our DFT code", "energy_above_hull_meV_per_atom": 15, "magnetic_order": "none"}, "run_times": {"this_property": ["Our DFT code, r²SCAN single point with Bader charges (6 atoms, 1,152 k-points): 44 s on 4 vCPUs (AMD EPYC)."]}}